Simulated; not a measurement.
{"formula": "Sr4Ta2O9", "space_group": "P6_3/m", "property": "quasiparticle band gap", "method": {"name": "G₀W₀ from r²SCAN, without phonons or spin–orbit coupling, but for the values that name the coupling", "program": "dft", "known_error": "In our tests on 47 oxides of early transition metals, G₀W₀ from r²SCAN was nearly always too wide: by 0.3 eV on average against ten band gaps, and by 1.2 against 37 edges of absorption. With Ti, V or Cr that is probably partly because our basis is incomplete."}, "notes": ["For the gap with spin–orbit coupling, each band edge is moved as the coupling moves it in r²SCAN.", "Excitons absorb light below this gap: by some tens of meV in a covalent semiconductor, by up to several tenths of an eV in an oxide, and by 1 to 4 eV where molecular ions or separate groups, such as NO₂⁻ or VO₄³⁻, hold them.", "The DFT code gives the quasiparticle levels, and our own scripts extrapolate them in plane waves and k-points and interpolate them onto a denser mesh of k-points."], "values": {"band_gap_eV": 6.73, "gap_type": "indirect", "valence_top_at": "M", "conduction_bottom_at": "Γ", "least_direct_gap_eV": 6.82, "least_direct_gap_at": "Γ", "numerical_error_eV": 0.08, "quasiparticle_weight_at_valence_top": 0.77, "quasiparticle_weight_at_conduction_bottom": 0.83, "gap_between_the_same_states_in_r²SCAN_eV": 4.88, "gap_between_the_same_states_with_bare_exchange_eV": 14.5, "band_gap_with_spin_orbit_eV": 6.7, "least_direct_gap_with_spin_orbit_eV": 6.79}, "measured": ["Measured on Sr4Ta2O9 (cubic): band gap 4.81 eV (powder)."], "structure": {"cell": {"a": 5.885, "c": 15.69}, "sites": [["Sr", "2a", 0, 0, 0.25], ["Sr", "2b", 0, 0, 0], ["Sr", "4f", "1/3", "2/3", 0.1375], ["Ta", "4f", "1/3", "2/3", 0.6548], ["O", "6h", 0.4495, 0.04, 0.25], ["O", "12i", 0.0823, 0.3506, 0.6029]], "relaxed_in": "r²SCAN", "starting_structure": "a calculated one from the Alexandria database"}, "ground_state": {"method": "r²SCAN", "program": "dft", "energy_above_hull_meV_per_atom": 7, "band_gap_eV": 4.88, "band_gap_with_spin_orbit_eV": 4.85, "magnetic_order": "none"}, "notes_on_the_results": {"notes": ["On 18 k-points, with the screening and the empty bands cut off at 100 eV, G₀W₀'s gap is an unconverged 6.36 eV. Extrapolating the mesh, from 9 and 18 points, changes that by +0.01 eV. Extrapolating the basis, by runs with harder PAW files and cutoffs of up to 260 eV on a coarser mesh, and by a remainder that is fitted to higher cutoffs in small cells, changes it by +0.37 eV. An edge lies between the mesh's points, where the correction is interpolated. The numerical error is about ±0.08 eV, mostly from the basis.", "The remaining notes are on the crystal's structure and ground state.", "The crystal lies 7 meV per atom above another structure of this formula, one from Alexandria in space group P2_1/c."]}, "run_times": {"this_property": ["G₀W₀@r²SCAN quasiparticle energies with their ground state, 4 runs (30 atoms): from 23 s (9 k-points, 1,189 bands, 100 eV screening cutoff) to 57 s (18 k-points, 1,189 bands, 100 eV screening cutoff) on 16 vCPUs (AMD EPYC), summing to 2.6 min.", "G₀W₀@r²SCAN quasiparticle energies with their ground state (30 atoms, 4 k-points, 1,189 bands, 100 eV screening cutoff): 44 s on 4 vCPUs (AMD EPYC).", "G₀W₀@r²SCAN quasiparticle energies with their ground state (30 atoms, 4 k-points, 4,629 bands, 260 eV screening cutoff): 4.3 min on 60 vCPUs (Intel Xeon).", "r²SCAN single point with band energies (30 atoms, 32 k-points, bands at 4 k-points): 14 s on 4 vCPUs (AMD EPYC).", "r²SCAN+SOC single point with band energies (30 atoms, 32 k-points, with a search for the band edges over many further k-points): 2.2 min on 16 vCPUs (Intel Xeon).", "Together these used 5.7 vCPU-hours."]}}